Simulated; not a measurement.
{"formula": "V3O3(PO4)2", "space_group": "P2_1/c", "property": "Bader charges", "method": {"name": "r²SCAN+U (U = 1 eV on V), with Bader's analysis of the density", "program": "our DFT code", "known_error": "In our tests on over 100 crystals, our DFT code's and VASP's mean charges of an element differed by 0.01 e in the median, and by about 0.3 e at most, in perchlorates, where our DFT code's match a calculation with all the electrons."}, "notes": ["Sites are numbered by element in the order of the structure's list, and are given only where an element's atoms differ by 0.05 e or more.", "A Bader charge is not an oxidation state: in a salt it's usually smaller, and in an alloy it also counts how the atoms share the space.", "Our own script averages the atoms' charges, and gives any maximum of the density on a bond between two like atoms of a non-metal or metalloid to those atoms.", "The remaining notes are on the crystal's structure and ground state.", "r²SCAN+U can choose the wrong magnetic order, or give one to a crystal that really has none.", "A U can give moments to a compound with one d electron that really has none, as it does the metal SrVO₃, and VO₂, whose ions really pair."], "caution": "The crystal's structure or ground state is in some doubt; see the notes after the results.", "structure": {"cell": {"a": 11.947, "b": 6.722, "c": 9.965, "beta": 91.72}, "sites": [["V", "4e", 0.1688, 0.1922, 0.2291], ["V", "4e", 0.2493, 0.6711, 0.1331], ["V", "4e", 0.3287, 0.2033, 0.022], ["P", "4e", 0.0844, 0.7113, 0.8772], ["P", "4e", 0.4128, 0.713, 0.3892], ["O", "4e", 0.04, 0.2269, 0.1251], ["O", "4e", 0.088, 0.0024, 0.3306], ["O", "4e", 0.1239, 0.7285, 0.0261], ["O", "4e", 0.1541, 0.6509, 0.2907], ["O", "4e", 0.2475, 0.2444, 0.3791], ["O", "4e", 0.2497, 0.1025, 0.6324], ["O", "4e", 0.2532, 0.0275, 0.1289], ["O", "4e", 0.3397, 0.6544, 0.9753], ["O", "4e", 0.3737, 0.7331, 0.2401], ["O", "4e", 0.4072, 0.0045, 0.9277], ["O", "4e", 0.4652, 0.2124, 0.6013]], "relaxed_in": "r²SCAN+U (U = 1 eV on V)", "starting_structure": "a calculated one from the Alexandria database"}, "values": {"mean_charges_e": {"V": 2.26, "P": 3.9, "O": -1.33}, "charges_of_unlike_sites_e": {"V1": 2.24, "V2": 2.3, "V3": 2.24, "O1": -1.4, "O2": -1.46, "O3": -1.39, "O4": -1.47, "O5": -1.0, "O6": -1.09, "O7": -1.05, "O8": -1.46, "O9": -1.39, "O10": -1.46, "O11": -1.42}, "mean_basin_volumes_Å3": {"V": 7.6, "P": 2.8, "O": 15.3}}, "ground_state": {"method": "r²SCAN+U", "program": "our DFT code", "energy_above_hull_meV_per_atom": 39, "magnetic_order": "ferromagnetic", "kind_of_order_is_decided_in_this_method": false}, "notes_on_the_results": {"notes": ["The remaining notes are on the crystal's structure and ground state.", "The magnetic order is undecided, since the lowest states are too close to rank with confidence.", "The gap depends on the order: in r²SCAN+U and on the same k-points, another state, with opposed spins and no net moment, has a gap that is 0.06 eV wider."]}, "run_times": {"this_property": ["Our DFT code, r²SCAN+U single point with Bader charges (64 atoms, 48 k-points, spin-polarised): 3.4 min on 16 vCPUs (AMD EPYC)."]}}